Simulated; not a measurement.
{"formula": "GeS2", "space_group": "I-42d", "property": "elastic stiffness", "method": {"name": "r²SCAN, from the stresses under strains of about 1% with the atoms relaxed, at 0 K", "program": "dft", "known_error": "In our tests of r²SCAN on semiconductors and insulators without moments, the bulk modulus was typically 6% from the measured one (167 crystals), and the shear modulus 4%, mostly too high (57)."}, "notes": ["The constants are the independent ones, in Voigt's notation, with x along a and y in the plane of a and b.", "The first three moduli are a polycrystal's, as Hill's means of Reuss's and Voigt's bounds, and they give the sound speeds and the Debye temperature. The hydrostatic bulk modulus is a single crystal's, in the limit of zero pressure. The minimum conductivity is Cahill's estimate of what vibrations alone would carry in the same solid fully disordered, at high temperature, and isn't the crystal's.", "An elastically stable crystal can still have unstable vibrations.", "The remaining notes are on the crystal's structure and ground state.", "The measured crystal that matches it was made under high pressure, and may be only metastable at normal pressure.", "A real form can lie above another if it is made at high pressure or temperature. DFT can also misrank two forms, as r²SCAN puts rutile above anatase, and hcp Co above bcc.", "The gap in r²SCAN is typically 20 to 30% too narrow, by our tests."], "caution": "Some of these results are doubtful; see the notes after them.", "values": {"bulk_modulus_GPa": 24.1, "shear_modulus_GPa": 16.1, "young_modulus_GPa": 39.4, "poisson_ratio": 0.23, "elastically_stable": true, "elastic_constants_GPa": {"C11": 45.6, "C12": -0.7, "C13": 24.9, "C33": 44.9, "C44": 28.1, "C66": 12.4}, "density_g_per_cm3": 3.12, "hydrostatic_bulk_modulus_GPa": 22.2, "bulk_modulus_bounds_GPa": [22.2, 26.0], "shear_modulus_bounds_GPa": [12.6, 19.5], "universal_anisotropy_index": 2.9, "bulk_over_shear_modulus": 1.5, "young_moduli_along_x_y_z_GPa": [25.2, 25.2, 17.3], "linear_compressibilities_along_x_y_z_per_TPa": [25.8, 25.8, -6.31], "longitudinal_sound_speed_km_per_s": 3.82, "transverse_sound_speed_km_per_s": 2.27, "mean_sound_speed_km_per_s": 2.51, "debye_temperature_K": 258, "minimum_lattice_thermal_conductivity_W_per_m_K": 0.56}, "measured": ["Measured on GeS2 (amorphous): Debye temperature 170 K (low-temperature limit).", "Measured on GeS2 (amorphous): Young's modulus 20 GPa.", "Measured on GeS2 (amorphous): bulk modulus 13.5 GPa.", "Measured on GeS2 (orthorhombic, Fdd2): density 2.94 g/cm³ (single crystal).", "Measured on GeS2 (orthorhombic, Fdd2): density 3.01 g/cm³ (298 K).", "Measured on GeS2 (phase not stated): density 3.01 g/cm³.", "Measured on GeS2 (amorphous): shear modulus 8.9 GPa.", "Measured on GeS2 (amorphous): shear modulus 6.06 GPa (glass, listed for glass transition range)."], "structure": {"cell": {"a": 5.676, "c": 9.021}, "sites": [["Ge", "4a", 0, 0, 0], ["S", "8d", 0.2282, 0.25, 0.125]], "relaxed_in": "r²SCAN", "starting_structure": "a measured one from the Crystallography Open Database"}, "ground_state": {"method": "r²SCAN", "program": "dft", "energy_above_hull_meV_per_atom": 7, "magnetic_order": "none"}, "notes_on_the_results": {"notes": ["The crystal is so anisotropic that its polycrystal's shear modulus, and what follows from that, is only a rough guide.", "The remaining notes are on the crystal's structure and ground state.", "Its volume ends 6% larger than in the measured structure from which it began, which is beyond the usual error.", "The crystal lies 7 meV per atom above another structure of this formula, a measured one (COD 2106673) in space group P2_1/c, whose strongest bonds, judged by their lengths, form layers."]}, "run_times": {"this_property": ["r²SCAN relaxation in a fixed cell for the elastic constants, 5 runs (6 atoms, 5×5×5 k-mesh): from 5 s (1 step) to 26 s (5 steps) on 4 vCPUs (AMD EPYC), summing to 92 s."]}}